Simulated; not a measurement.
{"formula": "GaTiTaO6", "space_group": "P4_2nm", "property": "second-order optical susceptibility", "method": {"name": "r²SCAN perturbation theory to third order, for the electrons at low frequency with the ions held", "program": "The DFT code, with our own scripts for the figures over directions", "known_error": "In our tests on 17 crystals with gaps over 1.5 eV in r²SCAN, a main entry was typically 15% from the one measured with infrared light and at worst 3 times it, in NaNO₂, and small entries were far rougher."}, "notes": ["The response has local fields but no excitons, and keeps r²SCAN's own gap, which is about 2.3 eV on its k-mesh, though a mesh can miss the band edges.", "d is half of χ⁽²⁾, in Voigt's notation with x, y and z along a, b and c. Symmetry, and Kleinman's at low frequency, gives the entries that aren't listed, and all change sign in the inverted crystal.", "A powder's d is Kurtz and Perry's root mean square over orientations, which ignores phase matching. The largest d is a size, without its sign.", "Miller's ratio is the powder's d over the cube of the mean linear susceptibility.", "The values leave out spin–orbit coupling.", "The remaining notes are on the crystal's structure and ground state.", "The gap in r²SCAN is typically 20 to 30% too narrow, by our tests."], "caution": "Some of these results are doubtful; see the notes after them.", "structure": {"cell": {"a": 4.624, "c": 8.992}, "sites": [["Ga", "2a", 0, 0, 0], ["Ti", "2a", 0, 0, 0.332], ["Ta", "2a", 0, 0, 0.666], ["O", "4c", 0.1953, 0.1953, 0.1673], ["O", "4c", 0.1955, 0.1955, 0.4982], ["O", "4c", 0.199, 0.199, 0.8321]], "relaxed_in": "r²SCAN", "starting_structure": "a calculated one from the Materials Project"}, "values": {"powder_d_pm_per_V": 3.01, "largest_d_with_pump_and_harmonic_polarised_alike_pm_per_V": 3.68, "light_polarised_for_that_d": "along c", "d_pm_per_V": {"d33": 3.68, "d31": -3.14}, "refractive_indices_for_light_polarised": {"across c": 2.29, "along c": 2.439}, "miller_ratio_pm_per_V": 0.034}, "ground_state": {"method": "r²SCAN", "program": "dft", "energy_above_hull_meV_per_atom": 24, "magnetic_order": "none"}, "notes_on_the_results": {"notes": ["A vibration at Γ is imaginary, at 25i cm⁻¹, so in r²SCAN the crystal would distort, unless zero-point motion or heat holds it. The values are for the structure as it stands."]}, "run_times": {"this_property": ["r²SCAN DFPT Raman tensors and χ⁽²⁾ with their ground state (18 atoms, 75 k-points, further k-points of its own for the field's response): 3.0 min on 16 vCPUs (Intel Xeon)."]}}